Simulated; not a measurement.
{"formula": "Pd8Pt2In", "space_group": "C2/m", "property": "electric field gradients and quadrupole couplings", "method": {"name": "r²SCAN", "program": "our DFT code", "known_error": "These runs use's own PAW data, which differ from the ground state's."}, "notes": ["The gradients are for atoms at rest. Vzz is the tensor's principal value of largest size. A coupling is the size of eQVzz/h, for the isotope's tabulated quadrupole moment Q (Stone, IAEA, INDC(NDS)-0833, 2021). A site's number counts its element's sites in the structure's order.", "Spin–orbit coupling is left out, which can move the gradients at and beside Pt and In. In our tests it moved some heavy elements' by next to nothing, and Bi's in Bi₂Se₃ by over half.", "We haven't compared a gradient at Pt with measurement, so the known error doesn't cover it."], "caution": "Some of these results are doubtful; see the notes after them.", "values": {"sites": {"Pd1": {"Vzz_1e21_V_per_m2": 2.2, "asymmetry": 0.42, "isotope": "105Pd", "quadrupole_coupling_size_MHz": 35.1, "highest_NQR_line_MHz": 10.2}, "Pd2": {"Vzz_1e21_V_per_m2": 1.09, "asymmetry": 0.44, "isotope": "105Pd", "quadrupole_coupling_size_MHz": 17.4, "highest_NQR_line_MHz": 5.06}, "Pd3": {"Vzz_1e21_V_per_m2": 1.94, "asymmetry": 0.47, "isotope": "105Pd", "quadrupole_coupling_size_MHz": 31.0, "highest_NQR_line_MHz": 8.93}, "Pd4": {"Vzz_1e21_V_per_m2": 0.8, "asymmetry": 0.05, "isotope": "105Pd", "quadrupole_coupling_size_MHz": 12.8, "highest_NQR_line_MHz": 3.84}, "Pt": {"Vzz_1e21_V_per_m2": -5.1, "asymmetry": 0.07, "Vzz_axis": "at 49° to its shortest bond (to Pd)"}, "In": {"Vzz_1e21_V_per_m2": -0.86, "asymmetry": 0.52, "isotope": "115In", "quadrupole_coupling_size_MHz": 16.0, "highest_NQR_line_MHz": 2.6}}}, "structure": {"cell": {"a": 14.236, "b": 3.948, "c": 6.203, "beta": 104.89}, "sites": [["Pd", "4i", 0.0913, 0, 0.454], ["Pd", "4i", 0.1832, 0, 0.9085], ["Pd", "4i", 0.3632, 0, 0.8181], ["Pd", "4i", 0.4539, 0, 0.274], ["Pt", "4i", 0.274, 0, 0.3674], ["In", "2a", 0, 0, 0]], "relaxed_in": "r²SCAN", "starting_structure": "a calculated one from the Alexandria database"}, "ground_state": {"method": "r²SCAN", "program": "our DFT code", "energy_above_hull_meV_per_atom": 5, "magnetic_order": "none"}, "notes_on_the_results": {"notes": ["By Löwdin's projections in our DFT code, Pt's d orbitals hold 8.98 electrons, and dxy + dx²−y² − (dxz + dyz)/2 − dz² is −0.09, with z along the axis of Vzz. These counts move charge from anions to cations, so they compare only between sites with like neighbours, and to about 0.03 electron. A positive imbalance makes Vzz more positive, but uneven p orbitals, which aren't counted, often outweigh it.", "The gradient at Pd1, Pd2, Pd3, Pd4 and Pt is what is left of large parts that cancel. In our repeats of gradients over 0.3 × 10²¹ V/m² that passed our other checks, our DFT code's and VASP's sizes differed by over a quarter at 3 of 36 sites of Pd.", "At Pd1, Pd2, Pd3, Pd4 and In, a coarser mesh of k-points may change the gradient by up to a quarter, or by 0.04 × 10²¹ V/m² where it is small."]}, "run_times": {"this_property": ["Our DFT code, r²SCAN single point with electric field gradients (11 atoms, 1,250 k-points): 49 s on 16 vCPUs (Intel Xeon).", "Our DFT code, r²SCAN single point with electric field gradients on a coarser k-mesh as a check (11 atoms, 600 k-points): 58 s on 4 vCPUs (Intel Xeon).", "Our DFT code, r²SCAN single point (11 atoms, 600 k-points): 25 s on 16 vCPUs (AMD EPYC).", "Together these used 24 vCPU-minutes."]}}